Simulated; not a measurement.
{"material": "amorphous SiO₂/largely crystalline HfO₂ with an oxide layer of 75% Y and 25% Rb", "family": "dipole layers between amorphous silica and largely crystalline hafnia", "design": {"dopant": "Y", "codopant": "Rb", "share": 25}, "added_cations_1e14_per_cm2": {"Rb": 1.81, "Y": 5.44}, "method": "Learned potentials made this structure. NEP89 quenched the two films, and PET-MAD relaxed them, and then, with every mass set to 25 u, melted the middle of the stack at 5000 K, held it at 3200 K for 4.5 ps, cooled it to 1400 K in 9 ps and then to 100 K, and relaxed it. r²SCAN at 500 eV (PAW, Γ point, dipole correction) then relaxed it for up to 12 steps, towards 0.12 eV/Å. Atoms tagged 0 stayed where the potentials put them, and those tagged 2 moved as one body. The undoped stacks' and crystalline oxides' values were calculated beforehand in the DFT code, with the same PAW files. A threshold shift is the vacuum step of a blank, which is the same stack with a layer of HfO₂, less this stack's.", "check_against_measurements": "This method missed its check: for six elements, differences between mean shifts were 0.32 V off, where 0.25 was allowed and predicting no change gives 0.44. That supports a large change's direction, and not its size. The other quantities are unchecked. No measured shift was compared for Rb. Measured with Y alone, in other stacks: −0.14 V for 0.1 nm of its oxide, and −0.22 V for 0.7 nm (Zheng et al., IEEE Transactions on Electron Devices, 2022).", "limits": "There is no silicon channel, gate metal or fixed charge, and the layer was put at the interface by hand. The potentials have no explicit long-range electrostatics. PET-MAD's energies favour large dipoles more than r²SCAN's do, so it probably exaggerates differences between layers. The slab's free faces can set its gap. The melt's height is fixed by an assumed volume for each oxide, which the added thickness mostly repeats.", "note": "This is one small glass. Its step scatters from glass to glass by 0.6 to 1.2 V, depending on the layer, so only the mean of many is a prediction. A state's shares are as the DFT code divides it among the atoms, and another division would give other shares.", "zero_of_the_shifts": "The blank only adds HfO₂ to HfO₂, which should shift nothing, yet its vacuum step lies 0.26 ± 0.05 V from that of the stack with no layer, for an unknown cause. So the zero of these shifts is unsure by about that much, and those from the blank were mostly more negative than the measured ones.", "threshold_shift_of_all_cells_V": {"mean": -1.014, "standard_error": 0.09, "cells": 125, "mean_from_the_stack_with_no_layer": -0.749}, "r2SCAN": {"vacuum_step_hafnia_less_silica_eV": -1.029, "slab_gap_eV": 3.716, "highest_filled_state_shares": {"Si": 0.0, "O": 0.94, "Hf": 0.04, "Y": 0.02, "Rb": 0.0}, "lowest_empty_state_shares": {"Si": 0.0, "O": 0.4, "Hf": 0.6, "Y": 0.0, "Rb": 0.0}, "threshold_shift_V": -0.364, "largest_force_left_eV_per_angstrom": 0.057, "dopants": {"Rb": {"effective_coordination_number": 6.64, "oxygen_bond_angstrom": 3.057, "share_of_its_oxygens_on_Si": 0.5, "share_of_its_oxygens_on_Hf": 0.44}, "Y": {"effective_coordination_number": 5.46, "oxygen_bond_angstrom": 2.264, "share_of_its_oxygens_on_Si": 0.48, "share_of_its_oxygens_on_Hf": 0.48}}, "Si_O_Si_bridges": 44, "oxygens_on_one_Si": 8, "O_O_bonds": 0}, "structure_from_the_learned_potentials": {"cell_angstrom": [10.5, 10.5, 29.0], "elements": "Si O O O O O O O O O Si Si O Si O O O O O Si O O Si Si Si O O Si O O O O O Si Si Si Si O O O Si O Si O O Si O Si O O O O O O O Si Si O O Si O Si Si O O Si O O O O O Si Hf Hf O Hf Hf O O O Hf O Hf O O O O O O O O O O O Hf Hf O O O O O O O O O O O Hf O O O Hf O Hf Hf O Hf O O Hf O Hf Hf O O Hf O O Hf O O Hf Hf O Hf O O O Hf O Hf O O Hf O O O Y Rb Y Rb Y O O O O Y O O Y O Y", "tags": "010010000000111110100001100110100011110101010110101010110010011000011110111212122212222222211122112221121221121212111212122211122111212111121221111111111111111111", "positions_angstrom": [[1.001, 0.464, 6.359], [0.667, 9.447, 10.292], [0.733, 9.462, 5.732], [10.414, 1.648, 6.018], [2.716, 9.127, 12.064], [9.079, 9.995, 8.696], [3.467, 5.588, 7.571], [7.79, 6.24, 5.371], [2.524, 7.428, 5.746], [0.857, 7.606, 7.684], [3.625, 1.691, 6.823], [9.263, 5.832, 5.954], [9.52, 2.065, 12.573], [4.068, 9.214, 12.91], [6.947, 1.222, 12.296], [7.583, 3.73, 12.23], [6.956, 6.067, 12.497], [1.061, 4.887, 7.921], [9.592, 3.269, 15.486], [0.24, 6.236, 8.314], [2.949, 3.075, 7.309], [9.174, 3.035, 8.051], [0.988, 7.881, 6.081], [6.825, 4.938, 11.327], [1.027, 2.862, 10.376], [4.939, 6.402, 5.423], [7.831, 2.153, 5.993], [0.589, 1.654, 12.945], [0.007, 6.452, 9.902], [4.55, 7.909, 7.503], [4.67, 9.492, 10.014], [6.599, 3.22, 8.051], [0.977, 0.293, 7.965], [2.572, 4.368, 8.184], [8.102, 2.263, 11.799], [0.07, 0.027, 9.25], [0.215, 5.464, 11.2], [7.244, 9.064, 10.573], [10.41, 6.859, 5.361], [4.114, 8.604, 14.383], [3.802, 6.824, 6.538], [8.068, 2.215, 10.182], [9.294, 2.764, 6.427], [7.71, 4.768, 9.904], [5.089, 1.95, 6.155], [5.719, 8.455, 10.71], [2.398, 3.606, 9.691], [7.906, 3.385, 9.028], [1.592, 2.51, 11.884], [3.947, 0.714, 8.056], [4.675, 2.694, 12.92], [9.305, 6.053, 7.578], [0.279, 1.514, 9.919], [6.349, 5.993, 7.533], [10.41, 3.997, 10.5], [5.311, 1.474, 12.163], [7.565, 9.588, 9.027], [6.233, 4.165, 5.596], [0.44, 8.003, 12.596], [6.339, 5.727, 5.926], [6.504, 0.295, 8.801], [4.965, 0.442, 9.31], [1.096, 9.238, 11.867], [2.498, 0.951, 5.911], [7.126, 8.416, 8.008], [6.422, 2.822, 6.464], [9.533, 4.225, 5.701], [9.94, 5.509, 12.617], [5.671, 7.121, 9.816], [4.883, 1.498, 10.551], [5.213, 8.196, 12.222], [5.906, 7.376, 8.238], [1.756, 2.952, 19.316], [10.229, 4.234, 17.053], [3.78, 6.935, 19.62], [8.654, 7.141, 23.21], [5.254, 8.212, 19.531], [1.65, 8.395, 21.626], [5.523, 4.451, 17.697], [1.654, 0.42, 21.82], [3.403, 9.807, 22.11], [5.153, 8.395, 21.628], [6.642, 6.01, 17.244], [10.406, 5.991, 23.634], [3.403, 3.184, 23.581], [8.653, 5.668, 21.824], [10.403, 8.431, 23.582], [5.152, 3.144, 21.624], [6.899, 3.183, 23.58], [6.902, 8.433, 23.585], [3.404, 0.744, 23.634], [4.994, 6.918, 16.442], [3.17, 4.458, 19.944], [4.912, 9.359, 17.933], [3.403, 4.556, 22.109], [10.403, 9.806, 22.112], [10.484, 3.952, 19.786], [9.084, 2.394, 17.83], [10.404, 3.182, 23.579], [6.902, 0.744, 23.639], [1.654, 3.146, 21.624], [6.656, 9.796, 19.952], [1.956, 10.303, 17.192], [3.404, 5.993, 23.637], [6.957, 7.266, 18.874], [8.652, 8.395, 21.628], [5.155, 0.419, 21.82], [1.712, 9.914, 19.156], [7.279, 6.207, 15.36], [5.152, 5.67, 21.821], [10.366, 6.766, 19.849], [6.903, 9.806, 22.114], [3.528, 9.812, 20.019], [1.655, 7.14, 23.208], [8.432, 3.437, 19.448], [6.707, 2.229, 19.417], [7.831, 1.992, 16.178], [8.652, 0.419, 21.825], [3.528, 5.558, 13.749], [5.154, 1.891, 23.208], [10.332, 5.784, 15.601], [8.653, 1.891, 23.209], [5.153, 7.141, 23.21], [6.902, 5.994, 23.634], [1.338, 2.992, 17.345], [5.532, 0.665, 18.754], [6.995, 3.309, 15.029], [10.404, 0.743, 23.635], [1.654, 1.892, 23.208], [6.203, 1.122, 16.994], [1.831, 7.986, 18.3], [1.878, 6.362, 19.59], [6.902, 4.556, 22.109], [8.502, 4.94, 17.928], [10.404, 4.556, 22.109], [1.013, 1.231, 19.369], [6.899, 4.636, 20.066], [10.326, 9.507, 19.963], [8.99, 8.054, 19.489], [1.656, 5.67, 21.818], [0.443, 7.253, 16.903], [3.399, 8.434, 23.58], [8.652, 3.145, 21.626], [5.148, 3.687, 19.45], [9.386, 8.247, 17.547], [1.614, 7.839, 15.464], [1.193, 1.869, 14.385], [3.528, 4.232, 11.963], [4.131, 2.899, 15.667], [1.327, 6.394, 13.769], [8.442, 9.213, 13.528], [5.361, 6.626, 14.18], [4.707, 0.16, 12.887], [1.243, 5.572, 17.841], [0.585, 0.082, 12.6], [5.301, 4.67, 10.96], [0.426, 1.181, 16.287], [8.982, 0.563, 15.536], [1.764, 5.568, 11.657], [8.419, 4.749, 14.17], [3.996, 2.068, 18.955], [3.463, 8.578, 16.491]]}, "structure_after_r2SCAN": {"cell_angstrom": [10.5, 10.5, 29.0], "elements": "Si O O O O O O O O O Si Si O Si O O O O O Si O O Si Si Si O O Si O O O O O Si Si Si Si O O O Si O Si O O Si O Si O O O O O O O Si Si O O Si O Si Si O O Si O O O O O Si Hf Hf O Hf Hf O O O Hf O Hf O O O O O O O O O O O Hf Hf O O O O O O O O O O O Hf O O O Hf O Hf Hf O Hf O O Hf O Hf Hf O O Hf O O Hf O O Hf Hf O Hf O O O Hf O Hf O O Hf O O O Y Rb Y Rb Y O O O O Y O O Y O Y", "tags": "010010000000111110100001100110100011110101010110101010110010011000011110111212122212222222211122112221121221121212111212122211122111212111121221111111111111111111", "positions_angstrom": [[1.001, 0.464, 6.359], [0.611, 9.48, 10.282], [0.733, 9.462, 5.732], [10.414, 1.648, 6.018], [2.653, 9.086, 11.926], [9.079, 9.995, 8.696], [3.467, 5.588, 7.571], [7.79, 6.24, 5.371], [2.524, 7.428, 5.746], [0.857, 7.606, 7.684], [3.625, 1.691, 6.823], [9.263, 5.832, 5.954], [9.446, 2.039, 12.531], [3.965, 9.262, 12.817], [6.856, 1.256, 12.287], [7.506, 3.756, 12.179], [6.826, 6.093, 12.418], [1.061, 4.887, 7.921], [9.396, 3.453, 15.402], [0.24, 6.236, 8.314], [2.949, 3.075, 7.309], [9.174, 3.035, 8.051], [0.988, 7.881, 6.081], [6.737, 4.949, 11.262], [0.987, 2.896, 10.36], [4.939, 6.402, 5.423], [7.831, 2.153, 5.993], [0.523, 1.706, 12.931], [-0.039, 6.485, 9.881], [4.55, 7.909, 7.503], [4.674, 9.502, 10.004], [6.599, 3.22, 8.051], [0.977, 0.293, 7.965], [2.572, 4.368, 8.184], [8.027, 2.283, 11.789], [0.05, 0.057, 9.238], [0.136, 5.485, 11.165], [7.241, 9.066, 10.572], [10.41, 6.859, 5.361], [3.913, 8.678, 14.292], [3.802, 6.824, 6.538], [8.037, 2.212, 10.171], [9.294, 2.764, 6.427], [7.678, 4.779, 9.873], [5.089, 1.95, 6.155], [5.714, 8.466, 10.707], [2.371, 3.623, 9.69], [7.906, 3.385, 9.028], [1.521, 2.569, 11.877], [3.947, 0.714, 8.056], [4.581, 2.745, 12.865], [9.305, 6.053, 7.578], [0.259, 1.546, 9.889], [6.349, 5.993, 7.533], [10.358, 4.02, 10.456], [5.226, 1.522, 12.121], [7.565, 9.588, 9.027], [6.233, 4.165, 5.596], [0.327, 8.063, 12.564], [6.339, 5.727, 5.926], [6.504, 0.295, 8.801], [4.964, 0.447, 9.3], [1.035, 9.272, 11.843], [2.498, 0.951, 5.911], [7.126, 8.416, 8.008], [6.422, 2.822, 6.464], [9.533, 4.225, 5.701], [9.839, 5.553, 12.559], [5.662, 7.128, 9.817], [4.851, 1.532, 10.504], [5.166, 8.256, 12.212], [5.906, 7.376, 8.238], [1.506, 3.204, 19.175], [9.98, 4.484, 16.956], [3.474, 7.274, 19.427], [8.351, 7.481, 23.035], [4.992, 8.501, 19.371], [1.348, 8.735, 21.45], [5.259, 4.712, 17.529], [1.351, 0.76, 21.645], [3.1, 10.147, 21.934], [4.85, 8.735, 21.452], [6.432, 6.257, 17.159], [10.103, 6.331, 23.458], [3.1, 3.524, 23.406], [8.35, 6.008, 21.649], [10.1, 8.771, 23.407], [4.849, 3.484, 21.449], [6.596, 3.523, 23.405], [6.6, 8.773, 23.41], [3.102, 1.084, 23.459], [4.793, 7.16, 16.365], [2.878, 4.778, 19.766], [4.65, 9.634, 17.777], [3.1, 4.896, 21.934], [10.1, 10.146, 21.937], [10.211, 4.222, 19.582], [8.809, 2.646, 17.724], [10.101, 3.523, 23.403], [6.599, 1.084, 23.464], [1.351, 3.486, 21.449], [6.359, 10.117, 19.793], [1.771, 10.513, 17.04], [3.101, 6.333, 23.461], [6.702, 7.56, 18.766], [8.349, 8.735, 21.452], [4.852, 0.76, 21.645], [1.44, 10.164, 19.001], [7.081, 6.394, 15.28], [4.849, 6.01, 21.646], [10.072, 7.07, 19.712], [6.6, 10.146, 21.939], [3.255, 10.156, 19.846], [1.352, 7.48, 23.032], [8.126, 3.708, 19.298], [6.396, 2.52, 19.278], [7.635, 2.176, 16.05], [8.349, 0.759, 21.65], [3.394, 5.614, 13.72], [4.851, 2.231, 23.033], [10.063, 5.995, 15.477], [8.35, 2.231, 23.034], [4.85, 7.481, 23.035], [6.599, 6.334, 23.459], [1.132, 3.315, 17.211], [5.232, 0.951, 18.606], [6.796, 3.487, 14.902], [10.101, 1.084, 23.46], [1.351, 2.233, 23.032], [5.98, 1.354, 16.868], [1.494, 8.26, 18.154], [1.581, 6.635, 19.432], [6.599, 4.897, 21.934], [8.231, 5.197, 17.799], [10.101, 4.896, 21.933], [0.727, 1.488, 19.049], [6.592, 4.942, 19.888], [10.028, 9.824, 19.794], [8.702, 8.361, 19.327], [1.353, 6.011, 21.642], [0.151, 7.506, 16.741], [3.096, 8.774, 23.404], [8.349, 3.485, 21.45], [4.85, 3.986, 19.283], [9.08, 8.493, 17.375], [1.386, 8.011, 15.336], [1.071, 2.0, 14.378], [3.456, 4.3, 11.935], [3.906, 3.031, 15.561], [1.196, 6.458, 13.724], [8.388, 9.272, 13.606], [5.18, 6.739, 14.155], [4.568, 0.219, 12.812], [0.959, 5.859, 17.693], [0.631, 0.135, 12.607], [5.226, 4.652, 10.861], [0.229, 1.435, 16.289], [8.829, 0.748, 15.473], [1.678, 5.602, 11.629], [8.232, 4.92, 14.084], [3.685, 2.373, 18.788], [3.211, 8.776, 16.379]]}, "run_times": ["melt and quench of 2 cells with the learned potential PET-MAD, 64 runs (162 atoms): 2,376 to 4,956 s each on 4 vCPUs (AMD EPYC, Intel Xeon).", "r²SCAN relaxation, 126 runs (162 atoms): 130 to 880 s each on 16 vCPUs (AMD EPYC, Intel Xeon).", "HSE06 single point, 4 runs (162 atoms): 788 to 1,684 s each on 16 vCPUs (Intel Xeon)."]}